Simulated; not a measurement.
{"formula": "FrEuI3", "space_group": "Cmcm", "property": "magnetic ordering temperature, exchange couplings and magnons", "method": {"name": "r²SCAN+U (U = 5.4 eV on Eu) linear response, with a classical Monte Carlo", "program": "The DFT code and UppASD 6.0.2", "known_error": "It gave 0.5 to 2.9 times the measured one, and came within a quarter for none."}, "notes": ["These values belong to the calculated collinear order, which may well not be the real one, and another order would have others.", "The spins are turned slightly, with all the electrons free to relax, and the energy is mapped on E = −Σ J e·e over pairs of unit vectors, so a positive J favours parallel spins.", "The model leaves out anisotropy, which can hold a collinear order against a small gain.", "The Curie–Weiss temperature is much rougher than an ordering temperature, and can have the wrong sign where couplings compete.", "A coupling's neighbours are the number of such pairs that an atom of its first site has, on average.", "With the same couplings, quantum spins S would have mean-field and Curie–Weiss temperatures (S + 1)/S times as large as these classical ones.", "The model leaves out the spins' dipolar energy, which matters where they order at a few kelvin.", "With a U the couplings and magnons may still be too strong. Classical spins order too low, which can hide that in the temperature.", "The values leave out spin–orbit coupling.", "The remaining notes are on the crystal's structure and ground state.", "Nearly all the compounds of Fr from which the hull is built are copies of like elements' compounds, so a missing competing phase is likelier than usual.", "r²SCAN can make the volume of a compound of divalent Eu 5% too small.", "r²SCAN puts europium's filled 4f states too high, so the real gap may be much wider than r²SCAN's.", "With spin–orbit coupling a gap in r²SCAN+rVV10 is usually too narrow, so it needn't be nearer the real one than the gap without.", "r²SCAN+rVV10 can choose the wrong magnetic order, or give one to a crystal that really has none."], "caution": "Some of these results are doubtful; see the notes after them.", "structure": {"cell": {"a": 4.751, "b": 15.667, "c": 12.472}, "sites": [["Fr", "4c", 0, 0.2518, 0.25], ["Eu", "4a", 0, 0, 0], ["I", "4c", 0, 0.9515, 0.25], ["I", "8f", 0, 0.3624, 0.5413]], "relaxed_in": "r²SCAN+rVV10", "starting_structure": "a guess, made by putting other elements into another crystal's structure, with its cell estimated from like compounds, by learned potentials and a fit to DFT's volumes"}, "values": {"curie_temperature_K": null, "mean_field_temperature_K": null, "curie_weiss_temperature_K": -2.6, "model_keeps_the_order": false, "magnon_bandwidth_meV": null, "mean_spins_with_what_they_induce_μB": {"Eu": 7.0}, "chief_couplings": [{"pair": "Eu–Eu", "distance_Å": 4.75, "neighbours": 2, "J_meV": 0.15}, {"pair": "Eu–Eu", "distance_Å": 6.24, "neighbours": 2, "J_meV": -0.48}]}, "ground_state": {"method": "r²SCAN+rVV10", "program": "dft", "energy_above_hull_meV_per_atom": 0, "magnetic_order": "ferromagnetic", "kind_of_order_is_decided_in_this_method": false}, "notes_on_the_results": {"notes": ["Europium's couplings are weak, so they can be sensitive to the PAW data, to the U, and to the orbitals on which that acts, which here are orthogonalised pseudo-atomic ones.", "In this calculation it is an insulator.", "All of one atom's couplings add up to: Eu −0.68 meV. The model fades them out between 7 and 14 Å, and each sum is of the faded ones, though the chief couplings are given whole.", "Cooled in UppASD, the model ends in another collinear order, 0.97 meV per spin below this order. In that state the Eu–Eu pairs at 6.24 Å that are parallel in this order have a mean cosine of −1.00, and the Eu–Eu pairs at 10.59 Å that are parallel in this order have a mean cosine of −1.00.", "In a classical Monte Carlo (UppASD) the cooled state orders at 2.4 K, against 4.9 K in mean field. Since that state isn't the collinear order that was calculated, neither of its temperatures is given as a value. Couplings from small turns may not hold so far from the calculated order, so they suggest only that turning some spins would lower it.", "The response is on a k-mesh of 48 points, with a smearing of 0.05 eV.", "The remaining notes are on the crystal's structure and ground state.", "The magnetic order is undecided, since the lowest states are too close to rank with confidence.", "The gap depends on the order: in r²SCAN+rVV10 and on the same k-points, another state, with opposed spins and no net moment, has a gap that is 0.08 eV wider."]}, "run_times": {"this_property": ["r²SCAN+U single point (10 atoms, 48 k-points, spin-polarised, light settings): 92 s on 4 vCPUs (Intel Xeon).", "r²SCAN+U single point with exchange couplings (10 atoms, 48 k-points, spin-polarised): 9.5 min on 8 vCPUs (Intel Xeon).", "UppASD, classical Heisenberg Monte Carlo temperature scan with the model's ground state (2 spins and 44 couplings per cell, supercells of some thousands of spins): 2.8 min on 2 vCPUs (Intel Xeon).", "Together these used 88 vCPU-minutes."]}}